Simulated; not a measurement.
{"property": "hyperfine couplings of a paramagnetic defect, as ESR and ENDOR would see them", "host": "wurtzite AlN", "formula": "AlN", "defect": "Sc on a site of Al next to an interstitial N", "symbol": "Sc_Al–N_i", "charge": 0, "spin_S": "1/2", "method": "Every coupling is calculated by DFT, and not measured, in the plane-wave PAW program VASP 6.6.1 (a patched build), with the tensors as in Szász, Hornos, Marsman and Gali (Phys. Rev. B 88, 075202). Each is under its method's name: the screened hybrid HSE06; DD-PBE0, an unscreened hybrid with a share of 1/ε∞ = 0.236 of exact exchange (with ε∞ from r²SCAN in our DFT code); the meta-GGA r²SCAN; or the GGA PBEsol. With less exact exchange a trapped carrier tends to spread further. The cell has 160 sites, on r²SCAN's lattice from our DFT code, with the Γ point alone, a cutoff of 400 eV and the PAW files Al_GW, N and Sc_sv. The starting structure and the spin came from an earlier search over sites, shapes and spins, in r²SCAN and HSE06 in our DFT code. HSE06 relaxed it at that spin, aiming at forces under 0.05 eV/Å. Each method was then made self-consistent at that one structure and spin, from HSE06's orbitals. To show the one k-point's error, which is probably smaller in the hybrids, PBEsol was also run on a 2×2×2 Monkhorst–Pack mesh. The contact term includes VASP's perturbative term for the core's polarisation at N and Sc, which VASP finds with a GGA's potential in every method. It leaves out the frozen core's polarisation at Al. The calculation is scalar-relativistic, with no spin–orbit coupling, and so has no g shift and no orbital term. It has no vibrations either. Nuclear spins, moments and abundances are from EasySpin's table, after Stone (IAEA INDC(NDS)-0658 and 0650).", "lab_check": "For nuclei other than transition-metal guests' own, the method passed its check against 73 measured couplings of 45 centres: HSE06's median error in a coupling's size was 7%, with 65 within 30%. DD-PBE0's was 7%, r²SCAN's 10% and PBEsol's 19%. HSE06's median error in 16 measured quadrupole couplings' sizes was 8%, and 58 of 71 centres had the point group of their source's model. Signs weren't checked, and many of the measured values were read from abstracts or from others' tables. Another 8 measured centres have no finished calculation.", "known_error": "In tests in HSE06 on a few centres, the largest coupling of the atom with the most spin changed by up to 7% in a cell twice as large (5 centres, in SiC, AlN, Si₃N₄ and HfO₂), by up to 3% with a higher cutoff and finer grids (9 centres), and by under 1% when relaxed further (10). In the first two of those tests, weaker couplings changed by up to 11% and 6%. All of those were at the Γ point. For five more centres in smaller cells of InGaZnO₄, In₂O₃ and ZnO, three of them at a mean-value point, the higher cutoff and finer grids changed none by over 4%. In narrower gaps the spin reaches further, and the errors are larger: for Se⁺ in Si, in PBEsol, 512 sites on a mesh changed the nearest Si's coupling by about 20%, and a weaker one by over a factor of two. Each PAW file was tested on a few small radicals or free ions, against all-electron X2C in PySCF in the same functional, with the coupling's operator by our own code. Each isotope below has VASP's error in a for the worst test with s-like spin, and for the worst with pure p or d spin, whose a comes from polarisation alone, where there was such a test. Those errors are percentages of the all-electron HSE06 value, and a positive one lies on the side away from zero. With p or d spin, much of r²SCAN's and PBEsol's difference from HSE06 in a is this error in the core's treatment, so b and the atoms' spins compare the functionals more fairly. The field gradients weren't tested in that way. Quadrupole couplings of B, Zn, Ga, Ge and In may be somewhat off. Searching 61 defects again, with three times the random moves, found a lower state at 7 of their 183 stable charges (4%).", "definitions": "Couplings are for H = S·A·I, with the state's whole spin S, and include the sign of the isotope's magnetic moment. The isotropic part a is the contact term. The axial part b is half of the dipolar principal value of largest size, so an axial tensor has a + 2b along its axis and a − b across it. At g = 2, 28.0 MHz splits a line by 1 mT. Vzz is the electric field gradient's principal value of largest size, and η is |Vxx − Vyy|/|Vzz|. In the methods other than HSE06, b and Vzz are from the principal values whose axes lie nearest to HSE06's. An atom's spin is the net spin, in electrons, of all the space that is nearer to it than to any other atom, so a vacancy's is shared among its neighbours. The parts by angular momentum are those within its PAW sphere, which misses much of a diffuse orbital and can take in some of a neighbour's. Places are in Å from the defect's middle. They and the axes are in the Cartesian frame of the primitive cell below. A small v is a vacancy.", "notes": ["The quadrupole coupling of Al may be somewhat too small, through its PAW file."], "structure_in_HSE06": {"in_words": "One Sc lies on a 4-fold site of Al, with 6 N at 2.03 to 2.78 Å. One N lies 0.71 Å from a 4-fold site of N, with 1 N at 1.34 Å, 2 Al at 1.81 to 2.03 Å and 1 Sc at 2.08 Å. Those two atoms are 2.08 Å apart. Of the host's other atoms, these have drawn apart: Al–N from 1.89 to 2.86 Å.", "atoms_as_element_x_y_z_spin": ["N 0.37 -0.56 0.65 0.41", "Sc -0.09 -0.05 -1.31 -0.01", "N -0.28 0.61 0.66 0.41", "Al -0.04 -2.13 1.47 0.02", "Al 1.55 0.91 1.41 0.02", "N 1.63 0.95 -1.77 0.00", "N -1.85 0.94 -1.78 0.01", "N -0.11 -2.07 -1.78 0.01", "N 1.52 -2.89 0.81 0.00"]}, "spin_on_all_atoms_by_element": {"HSE06": {"Al": 0.08, "N": 0.93, "Sc": -0.01}, "DD-PBE0": {"Al": 0.09, "N": 0.93, "Sc": -0.01}, "r²SCAN": {"Al": 0.08, "N": 0.93, "Sc": -0.01}, "PBEsol": {"Al": 0.1, "N": 0.91, "Sc": -0.01}, "PBEsol on the mesh": {"Al": 0.1, "N": 0.91, "Sc": -0.01}}, "isotopes": {"¹⁴N": {"I": "1", "γ/2π_MHz/T": 3.078, "Q_barn": 0.02044, "natural_abundance_percent": 99.632, "tests_on_radicals": {"with s-like spin": {"all_electron_a_in_HSE06_MHz": 127, "VASP's_error_percent": {"HSE06": 2, "r²SCAN": 13, "PBEsol": 5}}, "with pure p spin": {"all_electron_a_in_HSE06_MHz": 26.2, "VASP's_error_percent": {"HSE06": 6, "r²SCAN": 67, "PBEsol": 22}}, "VASP's_error_in_b_in_HSE06_percent": 3}}, "⁴⁵Sc": {"I": "7/2", "γ/2π_MHz/T": 10.359, "Q_barn": -0.22, "natural_abundance_percent": 100.0, "tests_on_radicals": {"with pure d spin": {"all_electron_a_in_HSE06_MHz": -230, "VASP's_error_percent": {"HSE06": 3, "r²SCAN": -24, "PBEsol": 4}}, "with s-like spin": {"all_electron_a_in_HSE06_MHz": 1569, "VASP's_error_percent": {"HSE06": -4, "r²SCAN": 1, "PBEsol": -4}}, "VASP's_error_in_b_in_HSE06_percent": 13}}, "²⁷Al": {"I": "5/2", "γ/2π_MHz/T": 11.103, "Q_barn": 0.1466, "natural_abundance_percent": 100.0, "tests_on_radicals": {"with s-like spin": {"all_electron_a_in_HSE06_MHz": 640, "VASP's_error_percent": {"HSE06": -1, "r²SCAN": -5, "PBEsol": 0}}, "with pure p spin": {"all_electron_a_in_HSE06_MHz": -118, "VASP's_error_percent": {"HSE06": 4, "r²SCAN": 11, "PBEsol": -4}}, "VASP's_error_in_b_in_HSE06_percent": 0}}}, "about_the_shells": "No symmetry was imposed on the runs. The approximate point group has those of the crystal's operations that keep the nearby atoms within 0.07 Å (0.2 Å in a flexible network, if its bonds match), and the main spins and their couplings within 15%, in HSE06 or on a mesh if one was run. Spins and tensors are averaged over it, since the supercell and its k-point often have less symmetry than the defect. Where they split like nuclei by more than that, the group found is too low. A shell is the nuclei of one element that lie about as far from the defect's middle and whose principal values match within about 5% of the largest, by symmetry or by chance. Its values are their mean, and its place, neighbours and axis are those of one of them. Only the defect's own atoms, those with the most spin and the most strongly coupled are given, and none that lies nearly as close to the defect's image in the next cell. The values are for one frozen structure, whose spin can be gathered on fewer atoms than ESR finds. A real centre that hops or tunnels between like distortions shows their average, and one on another of the host's sites may differ.", "approximate_point_group": "Cs", "shells": [{"nucleus": "¹⁴N", "count": 2, "role": "the defect's own and the one with the most spin in HSE06", "place_Å": "0.37 -0.56 0.65", "neighbours": "1 N at 1.34 Å, 2 Al at 1.81 to 2.03 Å and 1 Sc at 2.08 Å", "spin_on_each_atom": {"HSE06": 0.406, "DD-PBE0": 0.405, "r²SCAN": 0.399, "PBEsol": 0.375, "PBEsol on the mesh": 0.374}, "spin_in_its_sphere_in_HSE06": {"s": 0.011, "p": 0.276}, "isotropic_a_MHz": {"HSE06": 16.9, "DD-PBE0": 16.3, "r²SCAN": 27.3, "PBEsol": 11.5, "PBEsol on the mesh": 11.5}, "core's_part_of_a_in_HSE06_MHz": -21.6, "axial_b_MHz": {"HSE06": 22.0, "DD-PBE0": 22.0, "r²SCAN": 21.9, "PBEsol": 19.8, "PBEsol on the mesh": 19.8}, "principal_values_in_HSE06_MHz": [61.0, -5.79, -4.45], "axis_of_b_in_HSE06": "0.85 0.49 0.18", "quadrupole_coupling_eQVzz/h_MHz": {"HSE06": -4.15, "DD-PBE0": -4.14, "r²SCAN": -4.09, "PBEsol": -3.74, "PBEsol on the mesh": -3.72}, "η_in_HSE06": 0.3}, {"nucleus": "⁴⁵Sc", "count": 1, "role": "the defect's own", "place_Å": "-0.09 -0.05 -1.31", "from_the_nearest_atom_with_the_most_spin_Å": 2.08, "neighbours": "6 N at 2.03 to 2.78 Å", "spin_on_each_atom": {"HSE06": -0.011, "DD-PBE0": -0.011, "r²SCAN": -0.013, "PBEsol": -0.009, "PBEsol on the mesh": -0.009}, "spin_in_its_sphere_in_HSE06": {"s": -0.001, "p": -0.002, "d": -0.012}, "isotropic_a_MHz": {"HSE06": -12.9, "DD-PBE0": -12.7, "r²SCAN": -15.6, "PBEsol": -10.2, "PBEsol on the mesh": -10.2}, "core's_part_of_a_in_HSE06_MHz": 1.85, "axial_b_MHz": {"HSE06": 0.92, "DD-PBE0": 0.92, "r²SCAN": 0.72, "PBEsol": 0.66, "PBEsol on the mesh": 0.67}, "principal_values_in_HSE06_MHz": [-13.8, -13.7, -11.0], "axis_of_b_in_HSE06": "-0.02 -0.01 1.00", "quadrupole_coupling_eQVzz/h_MHz": {"HSE06": -25.6, "DD-PBE0": -25.7, "r²SCAN": -24.7, "PBEsol": -24.9, "PBEsol on the mesh": -24.9}, "η_in_HSE06": 0.97}, {"nucleus": "²⁷Al", "count": 2, "place_Å": "-1.85 1.03 1.47", "from_the_nearest_atom_with_the_most_spin_Å": 1.81, "neighbours": "4 N at 1.81 to 1.87 Å", "spin_on_each_atom": {"HSE06": 0.024, "DD-PBE0": 0.024, "r²SCAN": 0.024, "PBEsol": 0.026, "PBEsol on the mesh": 0.025}, "spin_in_its_sphere_in_HSE06": {"s": 0.004, "p": 0.011, "d": 0.007}, "isotropic_a_MHz": {"HSE06": 40.6, "DD-PBE0": 41.2, "r²SCAN": 42.8, "PBEsol": 46.7, "PBEsol on the mesh": 44.5}, "axial_b_MHz": {"HSE06": 6.19, "DD-PBE0": 6.21, "r²SCAN": 6.25, "PBEsol": 6.27, "PBEsol on the mesh": 6.16}, "principal_values_in_HSE06_MHz": [53.0, 34.7, 34.1], "axis_of_b_in_HSE06": "0.67 -0.44 -0.60", "quadrupole_coupling_eQVzz/h_MHz": {"HSE06": 5.11, "DD-PBE0": 5.11, "r²SCAN": 4.86, "PBEsol": 4.8, "PBEsol on the mesh": 4.72}, "η_in_HSE06": 0.78}, {"nucleus": "²⁷Al", "count": 1, "place_Å": "1.55 0.91 1.41", "from_the_nearest_atom_with_the_most_spin_Å": 2.01, "neighbours": "5 N at 1.88 to 2.03 Å", "spin_on_each_atom": {"HSE06": 0.021, "DD-PBE0": 0.021, "r²SCAN": 0.019, "PBEsol": 0.025, "PBEsol on the mesh": 0.025}, "spin_in_its_sphere_in_HSE06": {"s": -0.005, "p": -0.005, "d": 0.017}, "isotropic_a_MHz": {"HSE06": -43.3, "DD-PBE0": -42.4, "r²SCAN": -36.7, "PBEsol": -21.3, "PBEsol on the mesh": -21.4}, "axial_b_MHz": {"HSE06": 1.58, "DD-PBE0": 1.57, "r²SCAN": 1.33, "PBEsol": 1.09, "PBEsol on the mesh": 1.04}, "principal_values_in_HSE06_MHz": [-45.3, -44.5, -40.1], "axis_of_b_in_HSE06": "-0.50 0.87 0.00", "quadrupole_coupling_eQVzz/h_MHz": {"HSE06": 11.6, "DD-PBE0": 11.6, "r²SCAN": 11.3, "PBEsol": 11.5, "PBEsol on the mesh": 11.5}, "η_in_HSE06": 0.4}, {"nucleus": "²⁷Al", "count": 2, "place_Å": "3.03 3.55 1.40", "from_the_nearest_atom_with_the_most_spin_Å": 4.49, "neighbours": "4 N at 1.87 to 1.90 Å", "spin_on_each_atom": {"HSE06": 0.005, "DD-PBE0": 0.005, "r²SCAN": 0.006, "PBEsol": 0.007, "PBEsol on the mesh": 0.007}, "spin_in_its_sphere_in_HSE06": {"s": 0.002, "p": 0.003, "d": 0.001}, "isotropic_a_MHz": {"HSE06": 12.0, "DD-PBE0": 12.3, "r²SCAN": 14.2, "PBEsol": 16.0, "PBEsol on the mesh": 13.3}, "axial_b_MHz": {"HSE06": 1.26, "DD-PBE0": 1.27, "r²SCAN": 1.43, "PBEsol": 1.62, "PBEsol on the mesh": 1.61}, "principal_values_in_HSE06_MHz": [14.6, 10.9, 10.7], "axis_of_b_in_HSE06": "0.83 0.37 0.42", "quadrupole_coupling_eQVzz/h_MHz": {"HSE06": 2.14, "DD-PBE0": 2.14, "r²SCAN": 2.08, "PBEsol": 2.02, "PBEsol on the mesh": 1.99}, "η_in_HSE06": 0.18}, {"nucleus": "¹⁴N", "count": 2, "place_Å": "3.06 -0.05 0.81", "from_the_nearest_atom_with_the_most_spin_Å": 2.74, "neighbours": "4 Al at 1.87 to 1.90 Å", "spin_on_each_atom": {"HSE06": 0.036, "DD-PBE0": 0.036, "r²SCAN": 0.04, "PBEsol": 0.045, "PBEsol on the mesh": 0.046}, "spin_in_its_sphere_in_HSE06": {"s": 0.003, "p": 0.025}, "isotropic_a_MHz": {"HSE06": 8.84, "DD-PBE0": 8.83, "r²SCAN": 10.1, "PBEsol": 8.96, "PBEsol on the mesh": 8.63}, "core's_part_of_a_in_HSE06_MHz": -1.72, "axial_b_MHz": {"HSE06": 1.97, "DD-PBE0": 1.97, "r²SCAN": 2.22, "PBEsol": 2.33, "PBEsol on the mesh": 2.42}, "principal_values_in_HSE06_MHz": [12.8, 6.9, 6.84], "axis_of_b_in_HSE06": "0.98 0.17 -0.05", "quadrupole_coupling_eQVzz/h_MHz": {"HSE06": 0.3, "DD-PBE0": 0.3, "r²SCAN": 0.29, "PBEsol": 0.25, "PBEsol on the mesh": 0.26}, "η_in_HSE06": 0.98}, {"nucleus": "²⁷Al", "count": 2, "caution": "Some of these results are doubtful; see the notes after them.", "place_Å": "-4.79 0.85 1.40", "from_the_nearest_atom_with_the_most_spin_Å": 4.57, "neighbours": "4 N at 1.87 to 1.90 Å", "spin_on_each_atom": {"HSE06": 0.002, "DD-PBE0": 0.002, "r²SCAN": 0.002, "PBEsol": 0.003, "PBEsol on the mesh": 0.002}, "spin_in_its_sphere_in_HSE06": {"p": 0.001}, "isotropic_a_MHz": {"HSE06": 4.44, "DD-PBE0": 4.51, "r²SCAN": 5.15, "PBEsol": 6.04, "PBEsol on the mesh": 3.43}, "axial_b_MHz": {"HSE06": 0.35, "DD-PBE0": 0.35, "r²SCAN": 0.39, "PBEsol": 0.44, "PBEsol on the mesh": 0.46}, "principal_values_in_HSE06_MHz": [5.14, 4.2, 3.98], "axis_of_b_in_HSE06": "0.72 -0.58 -0.37", "quadrupole_coupling_eQVzz/h_MHz": {"HSE06": -2.23, "DD-PBE0": -2.23, "r²SCAN": -2.19, "PBEsol": -2.19, "PBEsol on the mesh": -2.11}, "η_in_HSE06": 0.81, "notes_on_the_results": {"caution": ["Between the one k-point and the mesh, PBEsol differs by over a third in this shell's largest hyperfine coupling, so every method is rough there."]}}, {"nucleus": "¹⁴N", "count": 2, "place_Å": "-1.66 -2.78 0.81", "from_the_nearest_atom_with_the_most_spin_Å": 3.01, "neighbours": "4 Al at 1.87 to 1.91 Å", "spin_on_each_atom": {"HSE06": 0.012, "DD-PBE0": 0.012, "r²SCAN": 0.013, "PBEsol": 0.015, "PBEsol on the mesh": 0.016}, "spin_in_its_sphere_in_HSE06": {"s": 0.001, "p": 0.007}, "isotropic_a_MHz": {"HSE06": 2.97, "DD-PBE0": 2.97, "r²SCAN": 3.45, "PBEsol": 3.08, "PBEsol on the mesh": 2.87}, "core's_part_of_a_in_HSE06_MHz": -0.55, "axial_b_MHz": {"HSE06": 0.72, "DD-PBE0": 0.72, "r²SCAN": 0.81, "PBEsol": 0.81, "PBEsol on the mesh": 0.92}, "principal_values_in_HSE06_MHz": [4.42, 2.25, 2.24], "axis_of_b_in_HSE06": "0.63 0.78 -0.04", "quadrupole_coupling_eQVzz/h_MHz": {"HSE06": 0.26, "DD-PBE0": 0.26, "r²SCAN": 0.26, "PBEsol": 0.23, "PBEsol on the mesh": 0.23}, "η_in_HSE06": 0.64}], "agreement_between_methods": {"about": "Each is against HSE06. The overlap is 1 − Σ|s − s′|/Σ(|s| + |s′|) over all atoms, and is 1 where their spins are the same. The counts and the mean are over the shells above that have a principal value of 5 MHz or more in HSE06, and the mean is of the changes' sizes, in the principal value whose axis lies nearest to that of HSE06's largest. DD-PBE0 has nearly HSE06's share of exact exchange in this host, so their agreement is little test.", "DD-PBE0": {"overlap_of_the_atoms'_spins": 1.0, "shells_with_the_same_sign_of_a": "7 of 7", "same_strongest_shell": true, "mean_change_in_the_largest_principal_value_percent": 1}, "r²SCAN": {"overlap_of_the_atoms'_spins": 0.98, "shells_with_the_same_sign_of_a": "7 of 7", "same_strongest_shell": true, "mean_change_in_the_largest_principal_value_percent": 14}, "PBEsol": {"overlap_of_the_atoms'_spins": 0.94, "shells_with_the_same_sign_of_a": "7 of 7", "same_strongest_shell": false, "mean_change_in_the_largest_principal_value_percent": 24}}, "host_crystal": {"space_group": "P6_3mc", "primitive_cell_Å": ["3.1071 0.0000 0.0000", "-1.5536 2.6908 0.0000", "0.0000 0.0000 4.9789"], "supercell_matrix": [[-4, 0, 0], [1, -2, 2], [2, 5, 0]], "nearest_image_Å": 12.4}, "run_times": ["a rough start in PBEsol or PBEsol+U, an HSE06 relaxation, and the couplings in HSE06 and then in the three other methods, and in PBEsol on a mesh, in VASP (161 atoms): 7,745 s on 16 vCPUs (Intel Xeon)."]}